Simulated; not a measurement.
{"formula": "CsPbCl3", "space_group": "Pm-3m", "property": "the band gap in LAK, TASK, mTASK or HLE17, semilocal stand-ins for a hybrid", "method": {"name": "a meta-GGA made for gaps, starting from the crystal as relaxed in r²SCAN+rVV10", "program": "VASP 6.6.1", "settings": {"functional": "TASK"}, "run_in": "TASK", "in_general": "Each meta-GGA is self-consistent on the ground state's structure and magnetic order, without spin–orbit coupling. In our tests against measured gaps, mean errors for s–p semiconductors and wide-gap insulators were: TASK +0.1 and −0.5 eV, mTASK +0.4 and +0.5, LAK −0.2 and −2.4, HLE17 −0.3 and −1.7, and r²SCAN −0.6 and −2.5. All were low for oxides with empty d shells, and TASK averaged −0.7 in oxides and fluorides. VASP gives the levels, and our own scripts find the band edges. Any check in GPAW calls Libxc through a wrapper of our own for LAK and HLE17, and makes some of its PAW files afresh.", "caveats": ["With Tl, Pb or Bi, TASK's gaps lay 0.9 eV over the measured ones on average in our 15 tests, partly for want of spin–orbit coupling."]}, "notes": ["With Tl, Pb or Bi, TASK's gaps lay 0.9 eV over the measured ones on average in our 15 tests, partly for want of spin–orbit coupling."], "values": {"band_gap_in_TASK_in_eV": 3.4, "excess_of_the_least_direct_gap_over_the_band_gap_in_TASK_in_eV": 0}, "structure": {"cell": {"a": 5.627}, "sites": [["Cs", "1a", 0, 0, 0], ["Pb", "1b", 0.5, 0.5, 0.5], ["Cl", "3c", 0, 0.5, 0.5]], "relaxed_in": "r²SCAN+rVV10", "starting_structure": "a calculated one from the Materials Project"}, "notes_on_the_results": {"notes": ["Band gap in TASK, by VASP, on the structure that r²SCAN+rVV10 gave: 3.40 eV, direct, at R.", "Band gap in r²SCAN+rVV10 itself, by our DFT code in the ground state: 2.31 eV, direct, at R."]}, "run_times": {"this_calculation": ["VASP, TASK ground state and band-edge search (5 atoms, 54 k-points): 97 s on 16 vCPUs (AMD EPYC)."]}}